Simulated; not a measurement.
{"formula": "LaPt3Si", "space_group": "I4mm", "property": "relaxed structure and formation energy", "method": {"name": "r²SCAN", "program": "our DFT code", "known_error": "On alloys and other crystals with few anions or none in our tests, it missed measured formation enthalpies by 0.05 eV per atom and volumes by 1.5% on average. Its competing phases and elements may have used any of our builds. Put on one zero, their energies agreed within 0.13 meV per atom in nine of ten, but about one magnetic run in fifty ended in another state."}, "notes": ["A learned potential took the relaxation's first steps, and DFT finished it. No distortion of lower symmetry was looked for, except any that an order of spins or orbitals brings, so the crystal may be unstable against one.", "The values with spin–orbit coupling rest on a further run, with no atom moved. All the others leave it out. In our tests on six compounds, our DFT code and VASP differed by 0.01 eV per atom on average in the coupling's effect on the formation energy.", "The hull is built from a list of measured and predicted phases of these elements, in the same method. Most of those were relaxed by a learned potential and then loosely by DFT, which in a few left the potential's cell as it was.", "In our tests the cohesive energies of 22 transition metals missed by 0.4 eV per atom on average, and a compound carries its elements' errors in proportion.", "The states at the Fermi level are averaged over about 0.1 eV.", "A label such as Pt1 counts that element's sites, in the structure's order.", "The formation energy is relative to double hcp La, fcc Pt and diamond Si."], "values": {"formation_energy_eV_per_atom": -1.16, "energy_above_hull_meV_per_atom": 15, "cohesive_energy_eV_per_atom": 6.29, "band_gap_eV": 0.0, "states_at_fermi_level_per_eV_per_atom": 0.55, "unenhanced_sommerfeld_coefficient_mJ_per_K2_per_mol_of_atoms": 1.29, "density_g_per_cm3": 13.41, "volume_Å3_per_atom": 18.63, "magnetic_order": "none", "formation_energy_with_spin_orbit_eV_per_atom": -1.129, "band_gap_with_spin_orbit_eV": 0.0, "states_at_fermi_level_with_spin_orbit_per_eV_per_atom": 0.59, "dimensions_of_bonding": 3, "is_polar": true, "nearest_neighbours_Å": {"Pt–Si": 2.32, "La–Pt": 3.04}, "neighbours": {"La": "12 Pt (4 at 3.04, 4 at 3.39 and 4 at 3.47 Å) and 4 Si at 3.26 Å", "Pt1": "1 Si at 2.32 Å, 4 Pt at 2.82 Å and 4 La at 3.04 Å", "Pt2": "2 Si at 2.40 Å (118° apart), 6 Pt (2 at 2.82 and 4 at 2.91 Å) and 4 La (2 at 3.39 and 2 at 3.47 Å)", "Si": "5 Pt (1 at 2.32 and 4 at 2.40 Å) and 4 La at 3.26 Å"}, "lowest_mixture_of_other_formulas": [{"formula": "LaPt2Si", "space_group": "Cmcm", "share_of_atoms": 0.49, "formation_energy_eV_per_atom": -1.232, "structure_is_from": "OQMD"}, {"formula": "La2Pt8Si", "space_group": "Amm2", "share_of_atoms": 0.359, "formation_energy_eV_per_atom": -1.033, "structure_is_from": "OQMD"}, {"formula": "La3Pt23Si11", "space_group": "Fm-3m", "share_of_atoms": 0.151, "formation_energy_eV_per_atom": -0.992, "structure_is_by_analogy": true}], "energy_above_that_mixture_meV_per_atom": -36}, "measured": ["Measured on LaPt3Si (P4mm): Sommerfeld coefficient 1.8 mJ/(K²·mol of atoms) (specific heat).", "Measured on LaPt3Si (P4mm): Sommerfeld coefficient 2.2 mJ/(K²·mol of atoms) (normal state, specific heat).", "Measured on LaPt3Si (P4mm): band gap 0 eV (a metal, no gap)."], "structure": {"cell": {"a": 4.119, "c": 10.981}, "sites": [["La", "2a", 0, 0, 0], ["Pt", "2a", 0, 0, 0.4215], ["Pt", "4b", 0, 0.5, 0.2456], ["Si", "2a", 0, 0, 0.633]], "relaxed_in": "r²SCAN", "before_relaxation": {"source": "a calculated one from the Alexandria database", "space_group": "I4mm", "cell": {"a": 4.132, "c": 11.054}, "sites": [["La", "2a", 0, 0, 0], ["Pt", "2a", 0, 0, 0.4207], ["Pt", "4b", 0, 0.5, 0.2453], ["Si", "2a", 0, 0, 0.6315]]}}, "notes_on_the_results": {"notes": ["The crystal lies 15 meV per atom above another structure of this formula, one from the Materials Project in space group P4mm. That structure has a formation energy of −1.175 eV per atom and 18.7 Å³ per atom, and is listed with 5 atoms in its primitive cell. On its own mesh of k-points, that structure's gap is zero in r²SCAN.", "No lower state came from starting with parallel spins."]}, "run_times": {"relaxation_and_ground_state": ["The learned potential PET-MAD, first guess at the structure, which DFT may not use (5 atoms): 17 s on 4 vCPUs (AMD EPYC).", "Our DFT code, r²SCAN single point, 5 runs (5 atoms): from 5 s (400 k-points, light settings) to 14 s (864 k-points) on 4 vCPUs (AMD EPYC), summing to 51 s.", "Our DFT code, r²SCAN relaxation (5 atoms, 400 k-points, 6 steps): 12 s on 4 vCPUs (AMD EPYC).", "Our DFT code, r²SCAN single point with band energies (5 atoms, 512 k-points, bands at 187 k-points): 19 s on 4 vCPUs (AMD EPYC).", "Our DFT code, r²SCAN single point with density of states (5 atoms, 243 k-points, 1,944-point k-mesh for the density of states): 14 s on 4 vCPUs (AMD EPYC).", "Our DFT code, r²SCAN+SOC single point with density of states (5 atoms, 243 k-points, 1,944-point k-mesh for the density of states): 15 s on 16 vCPUs (AMD EPYC).", "Together these used 12 vCPU-minutes."]}}